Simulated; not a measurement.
{"formula": "K7BiO2", "space_group": "Cmmm", "property": "spin–orbit splittings at the band edges", "method": {"name": "r²SCAN with spin–orbit coupling", "program": "dft", "known_error": "In our tests on 11 semiconductors with no atom heavier than tellurium, r²SCAN's split-off energies were typically 5% under the measured ones (in Carrier and Wei, arXiv:cond-mat/0403409), while its gaps are usually too narrow, and its spin splittings have had only one test against measurement (Sakano et al., arXiv:1205.3005)."}, "notes": ["The bands, and so the gap, were made self-consistent with spin–orbit coupling, with no atom moved.", "The ground state's gap with the coupling is from another run, whose band edges were sought in another way.", "The remaining notes are on the crystal's structure and ground state.", "The ground state's two gaps alone don't show whether spin–orbit coupling has inverted the bands.", "Without spin–orbit coupling, the gap in r²SCAN+rVV10 of a compound of Pb, Bi or Po can be far wider than the real one, as it is in PbTe and Bi₂Te₃."], "values": {"r²SCAN_gap_without_the_coupling_eV": 0.1, "r²SCAN_gap_with_the_coupling_eV": 0.0}, "structure": {"cell": {"a": 8.225, "b": 13.677, "c": 5.428}, "sites": [["K", "2a", 0, 0, 0], ["K", "4j", 0, 0.2016, 0.5], ["K", "8p", 0.1847, 0.3556, 0], ["Bi", "2c", 0.5, 0, 0.5], ["O", "4i", 0, 0.1921, 0]], "relaxed_in": "r²SCAN+rVV10", "starting_structure": "a calculated one from the Alexandria database"}, "ground_state": {"method": "r²SCAN+rVV10", "program": "dft", "energy_above_hull_meV_per_atom": 54, "magnetic_order": "none"}, "notes_on_the_results": {"notes": ["With the coupling any gap is under 0.05 eV in this functional, so there are no band edges to tell of."]}, "run_times": {"this_property": ["r²SCAN single point, 3 runs (10 atoms): from 10 s (45 k-points) to 37 s (300 k-points) on 4 vCPUs (Intel Xeon), summing to 67 s.", "r²SCAN single point with band energies (10 atoms, 160 k-points, bands at 141 k-points): 22 s on 16 vCPUs (Intel Xeon).", "r²SCAN single point with band energies (10 atoms, 160 k-points, bands at 8 k-points): 32 s on 4 vCPUs (Intel Xeon).", "r²SCAN+SOC single point with band energies (10 atoms, 90 k-points, with a search for the band edges over many further k-points): 22 s on 16 vCPUs (Intel Xeon).", "Together these used 18 vCPU-minutes."]}}